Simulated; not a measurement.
{"formula": "BiO(IO3)", "space_group": "Pca2_1", "property": "the band gap in LAK, TASK, mTASK or HLE17, semilocal stand-ins for a hybrid", "method": {"name": "a meta-GGA made for gaps, starting from the crystal as relaxed in r²SCAN+rVV10", "program": "VASP 6.6.1", "settings": {"functional": "mTASK"}, "run_in": "mTASK", "in_general": "Each meta-GGA is self-consistent on the ground state's structure and magnetic order, without spin–orbit coupling. Against measured gaps, our mean signed errors for s–p semiconductors and for insulators over 4.5 eV were: TASK +0.1 and −0.5 eV, mTASK +0.4 and +0.5, LAK −0.2 and −2.4, HLE17 −0.3 and −1.7, and r²SCAN −0.6 and −2.5. All were low for oxides with empty d shells, and TASK averaged −0.7 in oxides and fluorides. VASP gives the levels, and our own scripts find the band edges. Any check in GPAW calls Libxc through a wrapper of our own for LAK and HLE17, and makes some of its PAW files afresh.", "caveats": ["With Tl, Pb or Bi, mTASK's gaps lay 1.0 eV over the measured ones on average in our six tests, partly for want of spin–orbit coupling."]}, "notes": ["With Tl, Pb or Bi, mTASK's gaps lay 1.0 eV over the measured ones on average in our six tests, partly for want of spin–orbit coupling."], "structure": {"cell": {"a": 5.621, "b": 11.016, "c": 5.702}, "sites": [["Bi", "4a", 0.016, 0.1102, 0], ["I", "4a", 0.0021, 0.368, 0.4776], ["O", "4a", 0.1177, 0.2189, 0.3859], ["O", "4a", 0.1531, 0.7017, 0.227], ["O", "4a", 0.2398, 0.001, 0.7359], ["O", "4a", 0.2418, 0.4315, 0.1342]], "relaxed_in": "r²SCAN+rVV10", "starting_structure": "a measured one from the Crystallography Open Database"}, "values": {"band_gap_in_mTASK_in_eV": 3.63, "excess_of_the_least_direct_gap_over_the_band_gap_in_mTASK_in_eV": 0.25}, "notes_on_the_results": {"notes": ["Band gap in mTASK, by VASP, on the structure that r²SCAN+rVV10 gave: 3.63 eV, indirect, from a point near k = (0.42, 0, 0) to the zone-boundary point k = (0, 0.5, 0). The least direct gap is 3.88 eV, at a point near k = (0.06, 0.5, 0). Here k is in the reciprocal axes of the conventional cell.", "Band gap in r²SCAN+rVV10 itself, by our DFT code in the ground state: 2.77 eV, indirect, from a point near k = (0.41, 0.49, 0) to the zone-boundary point k = (0, 0.5, 0)."]}, "run_times": {"this_calculation": ["VASP, mTASK ground state and band-edge search (24 atoms, 24 k-points): 12 min on 16 vCPUs (AMD EPYC)."]}}